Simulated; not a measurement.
{"title": "On SnF₄(001), SOCl₂ hands one Cl to one Sn atom, and leaves with one of the surface's halogen atoms", "sort": "barrier of a ligand exchange", "process": "A model of a step in thermal atomic layer etching. Materials and reagents are varied systematically, so this pair needn't be a known or workable etch.", "equation": "F* + SOCl₂ → Cl* + SOFCl", "notation": "A star marks what is bound to the surface. Each gas is the one written molecule, though some would condense or form dimers, as those of Al and Ga do strongly.", "surface": "SnF₄(001). The reacting atom is one of the top Sn atoms, chosen for its low coordination. It starts with 6 F as neighbours, of which 2 F are terminal. Only paths that hand the ligand to that atom were searched.", "series": [{"series": "On fluorides and fluorinated surfaces, SOCl₂ hands one Cl to a metal atom, and leaves with one of the surface's halogen atoms", "what_changes": "the surface", "here": "SnF₄(001)"}, {"series": "On SnF₄(001), a reagent hands one Cl to one Sn atom, and leaves with one of the surface's halogen atoms", "what_changes": "the reagent", "here": "SOCl₂"}], "method": {"slab": "The slab was cut from the crystal, at r²SCAN+rVV10's lattice, as a stoichiometric and nonpolar one whose ending the learned potential PET-MAD chose. Both its sides were relaxed in r²SCAN+rVV10 before its lowest atoms were held. For this record DFT relaxed all but the 40 held atoms of the slab's 150 (Sn₃₀F₁₂₀), in a periodic cell of 12.84 by 12.84 Å at 90° (1.65 nm²) that is 27.5 Å high.", "dft": "Plane-wave PAW DFT, with a cutoff of 570 eV (around which the plane waves fade out), the Γ point alone, Gaussian smearing of 0.02 eV and a dipole correction. Each gas is one molecule in a box, at the same cutoff. Structures were converged on r²SCAN+rVV10's own forces, to 0.03 eV/Å unless a doubt says otherwise, by our optimiser, in which a learned potential only chooses the next point. Each energy is then a single point with a search for lower electronic states, magnetic ones included. The values in HSE06-D3(BJ), rev-vdW-DF2, RPBE and ωB97M-V are such single points on r²SCAN+rVV10's structures, and not those methods' own minima or saddles. RPBE has no dispersion term, so can put a state that dispersion binds, as it does a large adsorbed molecule, far too high.", "search": "Paths were searched with the potential PET-MAD (PET-MAD-S 1.6, learned from r²SCAN without spin), with D3(BJ) added. From 30 choices of reacting atoms it relaxed 336 poses with the bonds half made, tried to climb from 54 of them to saddles, and drove the bonds from 30 other starts, and found 40 paths, repeats included. The choices were of these sorts: S goes to a terminal F of the same Sn atom; S goes to a terminal F that isn't bonded to that Sn atom; S goes to a bridging F of the same Sn atom. 8 of the lowest paths were then tried in the DFT run that was kept. A path, or another reaction altogether, may exist. Where a path's products lie above its saddle, it was ranked mostly by their energy in the potential.", "zero_point_terms": "They are harmonic, from the vibrations of 11 atoms at and around the reacting bonds, with all the others held.", "warnings": "The optimiser's points go through the program's interface for dynamics, which can warn of a trajectory's energy whenever the search jumps to an unrelated structure. A real change of electronic state at a given structure shows against its single point, and is then listed as a doubt."}, "known_errors": ["This sort missed our check against the temperatures at which chlorosilanes begin to exchange Cl for F on fluoride powders, which tests only an order. Over 14 cases, the path's highest point over the free reagent in r²SCAN+rVV10 put 16 of 22 like pairs (73%) in the measured order, where the mark was 75% and chance gives 50%. No other reagent or sort of surface was tested. Si(CH₃)₄, which doesn't react, lay above SiCl₄ on 5 of the 5 fluorides that have both values, where the mark was 5 of 6. No single step's measured barrier was found.", "A search with twice the effort and another seed led DFT to a highest saddle or a product over 0.1 eV lower in 8 of 28 repeated cases (by up to 1.19 eV), and to another sort of outcome in 3. On bare oxides alone, it found a lower one in 4 of 7. A finer k-mesh changed 14 cases' energies by 0.003 eV on average (0.4% of their mean size), and by at most 0.01.", "Molecules and crystals passed our check of the changes between like cases, against measured or tabulated enthalpies, which include the vibrations that these energies lack. r²SCAN+rVV10's mean errors, with their shares of the enthalpies' mean size, were 0.17 eV (5%) for 19 sublimations of halides, 0.10 eV (9%) for 13 gaseous dimers and adducts, 0.31 eV (33%) for 9 gas reactions that each exchange two to four F for Cl (half of it from InF₃ alone) and 0.33 eV (35%) for 4 reactions that form gaseous acetylacetonates. In the first two groups its values mostly lie above the enthalpies. On r²SCAN+rVV10's structures the four shares were 4, 8, 50 and 52% in HSE06-D3(BJ); 11, 10, 39 and 46% in rev-vdW-DF2; 43, 42, 41 and 53% in RPBE; 4, 5, 35 and 24% in ωB97M-V.", "Energies are electronic ones, extrapolated to no smearing, with no zero-point, thermal or entropy terms and no spin–orbit coupling. They hold for this slab and coverage, and the slab's size wasn't varied for this case.", "No deeper bound state was searched for in this case."], "reacting_bonds": {"where_the_product's_search_began": "S goes to a terminal F of the same Sn atom", "bonds_to_form": ["Cl153–Sn13", "S151–F79"], "bonds_to_break": ["S151–Cl153"], "bonds_free_to_break_or_stay": ["F79–Sn13"]}, "outcome": "No path for this step was found, so the barrier is unknown. The search ended thus: “The search hadn't ended after 540 DFT calculations.” The product is the lowest that a separate search with the potential found, relaxed by DFT.", "values": [{"quantity": "barrier", "definition": "No path was found.", "eV": null}, {"quantity": "adsorption energy", "definition": "The energy of the adsorbed complex less that of the reactants apart. It's negative where the gas binds, before it reacts. Only places near the reacting sites were searched.", "eV": {"r²SCAN+rVV10": -0.52, "HSE06-D3(BJ)": -0.47, "rev-vdW-DF2": -0.36, "RPBE": 0.25, "ωB97M-V": -0.54}, "agreement": "The slab's 4 methods with dispersion agree on the sign, and span 0.18 eV, or 35% of r²SCAN+rVV10's value. RPBE, without dispersion, has the opposite sign to r²SCAN+rVV10.", "zero_point_term_to_add_eV": {"r²SCAN+rVV10": 0.03}}, {"quantity": "reaction energy", "definition": "The energy of the products apart less that of the reactants apart. It's negative where the step releases energy.", "eV": {"r²SCAN+rVV10": -0.35, "HSE06-D3(BJ)": -0.45, "rev-vdW-DF2": -0.31, "RPBE": -0.19, "ωB97M-V": -0.52}, "agreement": "The slab's 4 methods with dispersion agree on the sign, and span 0.21 eV, or 60% of r²SCAN+rVV10's value. RPBE, without dispersion, has the same sign as r²SCAN+rVV10.", "zero_point_term_to_add_eV": {"r²SCAN+rVV10": 0.01}}], "notes": ["DFT also converged a saddle of a proposed path, at -0.20 eV from the reactants apart, which isn't on the path that is given."], "states": {"about": "All of these are r²SCAN+rVV10's, unless a key names another method. An atom's number is its place in the cell, and a bonded neighbour is any atom within about 1.3 times the sum of the covalent radii, which at a saddle can be a mere contact. Energies count from the surface before the step, with any arriving gas far away. Stiff vibrations are the harmonic ones above 1300 cm⁻¹, of the atoms around the reacting bonds alone. A slab's gap and edges are those of the whole thin slab at its k-points, surface states and underside included, so they aren't the material's own. Where a molecule has no bound empty level, its LUMO is a state of its box. The dipole is the whole cell's, and is positive where its positive end is on top.", "in_order": [{"state": "the surface before the step", "is": "a minimum", "lengths_Å": {"F79–Sn13": 1.87}, "bonded_neighbours_Å": {"Sn13": "F79 1.87, F80 1.89, F117 2.03, F78 2.03, F83 2.03, F92 2.03", "F79": "Sn13 1.87"}, "bader_charges_e": {"Sn13": 2.87, "F79": -0.66}, "gap_eV": {"r²SCAN+rVV10": 4.47, "HSE06-D3(BJ)": 5.94}, "band_edges_from_the_vacuum_eV": {"r²SCAN+rVV10": {"highest_filled": -11.32, "lowest_empty": -6.85}, "HSE06-D3(BJ)": {"highest_filled": -12.55, "lowest_empty": -6.61}}, "dipole_e_Å": 0.0}, {"state": "the arriving gas", "is": "a molecule of SOCl₂", "lengths_Å": {"S151–Cl153": 2.09}, "bonded_neighbours_Å": {"S151": "O152 1.44, Cl153 2.09, Cl154 2.09", "Cl153": "S151 2.09"}, "bader_charges_e": {"S151": 1.76, "Cl153": -0.27}, "homo_lumo_gap_eV": {"r²SCAN+rVV10": 4.44, "HSE06-D3(BJ)": 5.38}}, {"state": "the adsorbed complex", "is": "a minimum off the path, the lowest that was found with the gas whole, which may lie at another site", "energy_eV": -0.52, "lengths_Å": {"S151–Cl153": 2.07, "O152–Sn16": 3.41, "Cl154–F58": 3.08}, "bonded_neighbours_Å": {"Sn16": "F94 1.87, F95 1.89, F92 2.03, F93 2.03, F104 2.04, F129 2.04", "F58": "Sn7 1.87", "S151": "O152 1.45, Cl153 2.07, Cl154 2.08", "O152": "S151 1.45", "Cl153": "S151 2.07", "Cl154": "S151 2.08"}, "bader_charges_e": {"Sn16": 2.87, "F58": -0.67, "S151": 1.76, "O152": -1.27, "Cl153": -0.23, "Cl154": -0.23, "sum over the atoms from the gas": 0.03}, "gap_eV": {"r²SCAN+rVV10": 1.69, "HSE06-D3(BJ)": 2.53}, "dipole_e_Å": 0.36}, {"state": "the surface after the step", "is": "a minimum", "lengths_Å": {"Cl153–Sn13": 2.27}, "bonded_neighbours_Å": {"Sn13": "F80 1.89, F92 2.05, F83 2.05, F117 2.05, F78 2.05, Cl153 2.27", "Cl153": "Sn13 2.27"}, "bader_charges_e": {"Sn13": 2.7, "Cl153": -0.46}, "gap_eV": {"r²SCAN+rVV10": 3.21, "HSE06-D3(BJ)": 4.21}, "band_edges_from_the_vacuum_eV": {"r²SCAN+rVV10": {"highest_filled": -9.85, "lowest_empty": -6.64}, "HSE06-D3(BJ)": {"highest_filled": -10.59, "lowest_empty": -6.39}}, "dipole_e_Å": 0.19}, {"state": "the leaving gas", "is": "a molecule of SOClF", "lengths_Å": {"S151–F79": 1.61}, "stiff_vibrations_per_cm": [1303], "bonded_neighbours_Å": {"F79": "S151 1.61", "S151": "O152 1.43, F79 1.61, Cl154 2.09"}, "bader_charges_e": {"F79": -0.67, "S151": 2.22}, "homo_lumo_gap_eV": {"r²SCAN+rVV10": 5.14, "HSE06-D3(BJ)": 6.18}}]}, "structures": {"about": "Positions in Å of the reacting groups and the atoms that hold them, with the vacuum along +z. The minima and saddles are r²SCAN+rVV10's. The slab is periodic in its plane, so two bonded atoms may be printed a cell apart.", "the surface before the step": "Sn13 6.42 0.00 15.54; F78 7.06 1.93 15.56; F79 6.42 0.00 17.41; F80 6.42 0.00 13.65; F83 8.35 -0.64 15.56; F92 5.78 -1.93 15.56; F117 4.49 0.64 15.56", "the surface after the step": "Sn13 6.42 0.00 15.62; F78 7.07 1.94 15.53; F80 6.42 0.00 13.73; F83 8.36 -0.65 15.53; F92 5.78 -1.94 15.54; F117 4.48 0.64 15.53; Cl153 6.42 0.00 17.88"}, "run_times": ["search for a molecule's low forms with the learned potential OrbMol-v2, 2 runs (4 atoms): 10 to 12 s each on 8 vCPUs (AMD EPYC).", "search for the step's paths with the learned potential PET-MAD and D3(BJ), 2 runs (154 atoms): 9,369 to 10,229 s each on 16 vCPUs (Intel Xeon).", "r²SCAN+rVV10 relaxation, with the learned potential PET-MAD choosing the steps, 10 runs (150 to 154 atoms): 49 to 369 s each on 16 vCPUs (AMD EPYC, AMD EPYC 9755, Intel Xeon, Intel Xeon 6975P-C, Intel Xeon Platinum 8488C).", "r²SCAN+rVV10 single point, with a search for lower electronic states, 10 runs (150 to 154 atoms): 76 to 219 s each on 16 vCPUs (AMD EPYC, AMD EPYC 9755, Intel Xeon, Intel Xeon 6975P-C, Intel Xeon Platinum 8375C).", "r²SCAN+rVV10 relaxation of a molecule in the DFT code, with the learned potential PET-MAD choosing the steps, 3 runs (4 atoms): 16 to 19 s each on 8 vCPUs (AMD EPYC).", "r²SCAN+rVV10 single point of a molecule in the DFT code, with a search for lower electronic states, 5 runs (4 atoms): 19 to 64 s each on 8 vCPUs (AMD EPYC).", "r²SCAN+rVV10 search for saddles and their ends in the DFT code, with the learned potential PET-MAD choosing the steps, 2 runs (154 atoms): 10,681 to 20,388 s each on 16 vCPUs (AMD EPYC, AMD EPYC 9755).", "search for the lowest product with the learned potential PET-MAD and D3(BJ) (154 atoms): 307 s on 16 vCPUs (Intel Xeon).", "rev-vdW-DF2 single point of a molecule in the DFT code, with a search for lower electronic states, 4 runs (4 atoms): 14 to 41 s each on 8 vCPUs (AMD EPYC).", "RPBE single point of a molecule in the DFT code, with a search for lower electronic states, 4 runs (4 atoms): 9 to 23 s each on 8 vCPUs (AMD EPYC).", "HSE06-D3(BJ) single point of a molecule in the DFT code, with a search for lower electronic states, 4 runs (4 atoms): 22 to 52 s each on 8 vCPUs (AMD EPYC).", "ωB97M-V single point of a molecule in the DFT code, with a search for lower electronic states, 4 runs (4 atoms): 43 to 164 s each on 8 vCPUs (AMD EPYC).", "rev-vdW-DF2 single point, with a search for lower electronic states, 6 runs (150 to 154 atoms): 56 to 144 s each on 16 vCPUs (AMD EPYC, AMD EPYC 9755, Intel Xeon 6975P-C, Intel Xeon Platinum 8488C).", "RPBE single point, with a search for lower electronic states, 6 runs (150 to 154 atoms): 42 to 105 s each on 16 vCPUs (AMD EPYC, Intel Xeon 6975P-C, Intel Xeon Platinum 8488C).", "HSE06-D3(BJ) single point, with a search for lower electronic states, 3 runs (150 atoms): 15 to 19 s each on one H200.", "ωB97M-V single point, with a search for lower electronic states, 3 runs (150 atoms): 39 to 104 s each on one H200.", "HSE06-D3(BJ) single point, with a search for lower electronic states, 3 runs (150 to 154 atoms): 18 to 19 s each on one H100.", "ωB97M-V single point, with a search for lower electronic states, 3 runs (150 to 154 atoms): 40 to 42 s each on one H100.", "r²SCAN+rVV10 force constants by finite differences in the DFT code, 4 runs (150 to 154 atoms): 397 to 1,722 s each on 16 vCPUs (AMD EPYC, AMD EPYC 9755, Intel Xeon 6975P-C).", "r²SCAN+rVV10 force constants by finite differences in the DFT code, 2 runs (4 atoms): 74 to 127 s each on 8 vCPUs (AMD EPYC).", "search for low forms with the learned potential PET-MAD and D3(BJ) (150 atoms): 2,541 s on 16 vCPUs (AMD EPYC).", "r²SCAN+rVV10 relaxation of a molecule in the DFT code, with the learned potential OrbMol-v2 choosing the steps, 2 runs (4 atoms): 31 to 32 s each on 16 vCPUs (AMD EPYC)."]}